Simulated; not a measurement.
{"formula": "Ba2PtAuZn6", "space_group": "Fm-3m", "property": "Bader charges", "method": {"name": "r²SCAN, with Bader's analysis of the density", "program": "our DFT code", "known_error": "In our tests on over 100 crystals, our DFT code's and VASP's mean charges of an element differed by 0.01 e in the median, and by about 0.3 e at most, in perchlorates, where our DFT code's match a calculation with all the electrons."}, "notes": ["A Bader charge is not an oxidation state: in a salt it's usually smaller, and in an alloy it also counts how the atoms share the space.", "Our own script averages the atoms' charges, and gives any maximum of the density on a bond between two like atoms of a non-metal or metalloid to those atoms.", "Electrons between the atoms, as in an electride, count as an atom's unless the density has a maximum there.", "The values leave out spin–orbit coupling."], "caution": "The crystal's structure or ground state is in some doubt; see the notes after the results.", "values": {"mean_charges_e": {"Ba": 1.19, "Pt": -1.42, "Au": -1.31, "Zn": 0.06}, "mean_basin_volumes_Å3": {"Ba": 29.2, "Pt": 26.5, "Au": 27.2, "Zn": 21.0}}, "structure": {"cell": {"a": 9.839}, "sites": [["Ba", "8c", 0.25, 0.25, 0.25], ["Pt", "4a", 0, 0, 0], ["Au", "4b", 0.5, 0.5, 0.5], ["Zn", "24e", 0.2472, 0, 0]], "relaxed_in": "r²SCAN", "starting_structure": "a calculated one from the Alexandria database"}, "ground_state": {"method": "r²SCAN", "program": "our DFT code", "energy_above_hull_meV_per_atom": 94, "magnetic_order": "ferromagnetic", "kind_of_order_is_decided_in_this_method": false}, "notes_on_the_results": {"notes": ["The remaining notes are on the crystal's structure and ground state.", "The magnetic order is undecided, since the lowest states are too close to rank with confidence. DFT often gives a metal weak moments that the real one lacks, so this one's may not be real."]}, "run_times": {"this_property": ["Our DFT code, r²SCAN single point with Bader charges (10 atoms, 7×7×7 k-mesh, spin-polarised): 81 s on 4 vCPUs (Intel Xeon)."]}}